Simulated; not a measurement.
{"formula": "PuWB4", "space_group": "Pbam", "property": "plasma frequency and Fermi velocity", "method": {"name": "r²SCAN", "program": "The DFT code and BoltzTraP2 26.3.1", "known_error": "In our tests on 28 metals, its plasma frequencies missed the measured ones by 13% in the median and were mostly too high, most of all in the magnets Fe and FeSn, at 1.7 and 2.6 times the measured."}, "notes": ["BoltzTraP2 interpolated the bands from 936 irreducible k-points. The sums over the Fermi surface are at 300 K, without spin–orbit coupling. The plasma frequency is Drude's, unscreened. All electrons are taken to have one mean free path λ, which isn't calculated. Correlations that make electrons heavier are left out.", "In reality an actinide's 5f bands are much changed by spin–orbit coupling and by correlation, which are left out, so these figures are only a rough guide wherever those bands reach the Fermi level.", "These are the figures of the magnetic order that is given, and can change much with that order.", "The remaining notes are on the crystal's structure and ground state.", "A partly filled 5f shell has several states in r²SCAN, and a calculation can end in one that is up to 0.1 eV per atom above the lowest, with another gap and another ranking of the magnetic orders. In our tests, r²SCAN's volumes for metals with moments on plutonium ran from 6% too small to 10% too large.", "The ground state's moments on plutonium are the spins alone, without the orbital moments that spin–orbit coupling brings. The real moments on plutonium, and their order, may be quite different, and in many such metals they vanish.", "DFT can miss strong correlation in the 5f bands of plutonium, so the real states at the Fermi level may be quite different.", "r²SCAN can give a metal moments that are too large, or that the real one lacks, and can choose the wrong order."], "structure": {"cell": {"a": 6.051, "b": 11.676, "c": 3.637}, "sites": [["Pu", "4g", 0.1223, 0.1507, 0], ["W", "4g", 0.132, 0.4151, 0], ["B", "4h", 0.025, 0.6922, 0.5], ["B", "4h", 0.1141, 0.5473, 0.5], ["B", "4h", 0.1344, 0.9686, 0.5], ["B", "4h", 0.2133, 0.8137, 0.5]], "relaxed_in": "r²SCAN", "starting_structure": "a calculated one from the Materials Project"}, "values": {"plasma_frequency_eV": 1.1, "rms_fermi_velocity_1e5_m_per_s": 1.09, "resistivity_times_mean_free_path_1e-16_ohm_m2": 51.0, "lowest_plasma_frequency_eV": 0.43, "highest_plasma_frequency_eV": 1.55, "resistivity_times_mean_free_path_along_best_axis_1e-16_ohm_m2": 28.1, "resistivity_times_mean_free_path_along_worst_axis_1e-16_ohm_m2": 344}, "ground_state": {"method": "r²SCAN", "program": "dft", "energy_above_hull_meV_per_atom": 0, "magnetic_order": "antiferromagnetic"}, "notes_on_the_results": {"notes": ["The plasma frequency is 1.55 eV along c, 1.03 along a and 0.43 along b, with a root mean square of 1.10. On their own k-mesh, these sums have 0.42 states per eV and atom at the Fermi level.", "The resistivity times λ is 28.1 × 10⁻¹⁶ Ω m² along c, 49.4 along a and 344 along b, with a harmonic mean of 51.0."]}, "run_times": {"this_property": ["r²SCAN single point with band energies, 8 runs (24 atoms, 360 k-points, spin-polarised): from 7.8 min (bands at 320 k-points) to 14 min (bands at 468 k-points) on 16 vCPUs (AMD EPYC), summing to 79 min.", "BoltzTraP2, band interpolation and Boltzmann transport, 4 runs (24 atoms, 14 bands): from 5 s (64 irreducible k-points) to 8 s (936 irreducible k-points) on 4 vCPUs (AMD EPYC), summing to 24 s.", "Together these used 21 vCPU-hours."]}}